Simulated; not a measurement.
{"formula": "LuVO4", "space_group": "I4_1/amd", "property": "the electronic and static permittivities, Born charges and optical vibrations at Γ", "method": {"name": "the dielectric response, starting from the crystal as relaxed in r²SCAN+rVV10", "program": "our DFT code", "run_in": "r²SCAN+rVV10", "as_run": ["Our DFT code calculated the response to a field by perturbation theory in r²SCAN, and the vibrations at Γ from displacements in r²SCAN+rVV10, for the relaxed crystal."], "by_quantity": ["birefringence: r²SCAN, of the electrons alone, at long wavelengths; in size", "electronic permittivity: r²SCAN", "refractive index: r²SCAN, of the electrons alone, at long wavelengths"], "in_general": "Perturbation theory gives the electronic permittivity and, except in most magnets, the Born charges. Where it can't take the ground state's functional, another stands in. Harmonic vibrations give the ions' part. Against measurements, r²SCAN's electronic permittivity was typically 5% off (HSE06's 2%), at worst 31% high or 66% low, and the top frequency 3%. Across 120 crystals, r²SCAN's static permittivity was typically 4% off below 20, and 21% above. Our DFT code gives the electrons' response and force constants. A repeat uses VASP. Our own scripts take slopes where runs give only forces or Berry phases, impose symmetry and sum rules, find the modes, and apply Gonze and Lee's formulas."}, "notes": ["Our DFT code calculated the response to a field by perturbation theory in r²SCAN, and the vibrations at Γ from displacements in r²SCAN+rVV10, for the relaxed crystal."], "values": {"electronic_permittivity": "4.17 (in r²SCAN)", "static_permittivity": 11.3, "refractive_index": "2.041 (in r²SCAN)", "birefringence": "0.177 (in r²SCAN)", "lowest_optical_vibration_at_Γ_in_cm⁻¹": 86, "highest_vibration_at_Γ_without_the_longitudinal_shift_in_cm⁻¹": 929, "highest_vibration_at_Γ_with_the_longitudinal_shift_in_cm⁻¹": 978}, "structure": {"origin_choice": 2, "cell": {"a": 6.991, "c": 6.203}, "sites": [["Lu", "4a", 0, 0.75, 0.125], ["V", "4b", 0, 0.25, 0.375], ["O", "16h", 0, 0.0626, 0.1994]], "relaxed_in": "r²SCAN+rVV10", "starting_structure": "a measured one from the Crystallography Open Database"}, "notes_on_the_results": {"notes": ["Electronic permittivity ε∞, with the ions held: 3.92 in the plane of a and b and 4.65 along c, with a mean of 4.17. Well below the gap and above the vibrations, the mean gives a refractive index of 2.041, and the birefringence is 0.177, with the higher index for a field along c.", "Born charges in e, as means over directions: Lu +4.32, V +3.89 (principal values +3.45, +3.45 and +4.77), O −2.05 (principal values −3.88, −1.47 and −0.81).", "Static permittivity, with the ions free and the cell held: 9.19 in the plane of a and b and 15.6 along c, with a mean of 11.3. Of the 7.17 that the ions add to the mean, 3.07 comes from the vibration at 193 cm⁻¹ (kinetic energy 50% O, 37% Lu and 12% V), 1.94 from that at 185 cm⁻¹ (37% O, 32% Lu and 31% V) and 0.99 from that at 806 cm⁻¹ (69% O and 31% V). The polar vibrations' mean frequency, weighted by what each adds and taken over inverse squares, is 218 cm⁻¹.", "Optical vibrations at Γ, without the longitudinal shift, run from 86 to 929 cm⁻¹, and number 33. The lowest one's kinetic energy is 100% O, and the highest one's 100% O. With the field that a long polar wave brings, the highest frequency in any direction is 978 cm⁻¹, and that vibration's kinetic energy is 67% O and 33% V."]}, "run_times": {"this_calculation": ["Our DFT code, r²SCAN+rVV10 finite-difference Γ-point phonons with their ground state (12 atoms, 4×4×4 k-mesh): 25 s on 16 vCPUs (AMD EPYC).", "Our DFT code, r²SCAN DFPT permittivity and Born charges with their ground state (12 atoms, 4×4×4 k-mesh, 4×4×4 k-mesh for the density and further k-points of its own for the field's response): 14 s on 4 vCPUs (AMD EPYC).", "Together these used 7.6 vCPU-minutes."]}}